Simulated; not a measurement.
{"formula": "CoBr3", "space_group": "C2/m", "property": "magnetic ground state among collinear orders", "method": {"name": "r²SCAN+U+rVV10 (U = 2.3 eV on Co)", "program": "dft", "known_error": "On oxides and halides with a U in our tests, it told rightly whether a magnet has a net moment or is an antiferromagnet in 158 of 184, missed measured ordered moments by 0.3 μB on average, and gave an order to 10 of 11 that really have none. Its competing phases and elements may have used any of our builds. Put on one zero, their energies agreed within 0.13 meV per atom in nine of ten, but about one magnetic run in fifty ended in another state."}, "notes": ["The moments are spins alone, and a site's is that within a sphere whose radius is about 0.4 of its atom's shortest bond.", "A label such as Br2 counts that element's sites, in the structure's order.", "The polarisation is averaged over about 0.1 eV."], "caution": "Some of these results are doubtful; see the notes after them.", "values": {"magnetic_order": "ferromagnetic", "kind_of_order_is_decided_in_this_method": false, "net_moment_μB_per_formula_unit": 2.0, "magnetisation_T": 0.23, "site_moments_μB": {"Co": 2.4, "Br2": -0.12, "Br1": -0.11}, "spin_polarisation_at_fermi_level_percent": 98, "whole_band_gap_of_the_insulating_spin_eV": 2.14, "list_of_orders": [{"order": "parallel spins", "energy_meV_per_magnetic_atom": 0}, {"order": "spins opposed in half of the Co–Co pairs at 3.63 Å, all at 3.65 Å and all at 6.32 Å", "energy_meV_per_magnetic_atom": 29}, {"order": "spins opposed in none of the Co–Co pairs at 3.63 Å, all at 3.65 Å and all at 6.32 Å", "energy_meV_per_magnetic_atom": 35}, {"order": "spins opposed in all of the Co–Co pairs at 3.63 Å, none at 3.65 Å and none at 6.32 Å", "energy_meV_per_magnetic_atom": 36}]}, "structure": {"cell": {"a": 6.241, "b": 11.03, "c": 6.319, "beta": 110.23}, "sites": [["Co", "4g", 0, 0.1656, 0], ["Br", "4i", 0.2263, 0, 0.2527], ["Br", "8j", 0.2456, 0.1748, 0.7574]], "relaxed_in": "r²SCAN+U+rVV10 (U = 2.3 eV on Co)", "starting_structure": "a calculated one from the Open Quantum Materials Database"}, "ground_state": {"method": "r²SCAN+U+rVV10", "program": "dft", "energy_above_hull_meV_per_atom": 151}, "notes_on_the_results": {"notes": ["By their coarse meshes of k-points, the list's energies can be several meV off.", "The crystal's relaxation began in space group P-1 with 8 atoms in the primitive cell, and ended within 0.03 Å of the higher symmetry of space group C2/m.", "The magnetic order is undecided, since the lowest states are too close to rank with confidence. One of them has opposed spins and no net moment, and the values are for another.", "No state is clearly lower than this one, of those found from 19 collinear starts. The list's distances and energies, per Co, are from rougher runs with fewer k-points, on the structure relaxed from parallel spins. With the two compared states relaxed and with the full k-points, the best other state lies 0.1 meV per Co lower. That is so slight that parallel spins are shown by convention. That state (spins opposed in half of the pairs at 3.63 Å, all at 3.65 Å and all at 6.32 Å) ends in a cell of another shape, which differs from this one by a strain of up to 8%, so the difference isn't a coupling of the spins alone. The list leaves out further states, from +39 up.", "A start with parallel spins that is relaxed from the best other state's structure reaches no clearly lower form.", "The electrons with a U may settle in several states, and this is the lowest that a search found in this cell.", "It is a half-metal, with its gap in the minority spin.", "The crystal comes out as a metal with its U, which suits insulators: a U favours moments, and an order of charges or orbitals that would open a gap can be missed."]}}